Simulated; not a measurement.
{"film": "amorphous In–Ga oxide (In:Ga = 1:2)", "defect": "an oxygen vacancy", "method": "Plane-wave PAW DFT in VASP 6.6.1, with the potentials In_d, Ga_d_GW, Zn, O and H, at 450 eV, in a periodic amorphous cell of about 72 metal atoms, made self-consistent at the one k-point (¼, ¼, ¼). Each run begins with a rough one in PBEsol, which in a charged cell gives a BRMIX warning, as it starts from neutral atoms. Every run is a single point at a structure that r²SCAN relaxed in our DFT code, in a cell that a learned potential had quenched. A defect's structure is a minimum from a search about one site. It needn't be the lowest there, nor its charge the stable one. The cell has one defect for about 100 O, and a uniform background cancels any charge. Its O are matched to the perfect film's by the least movement, which also names any vacant site, and a distance from the defect is from the nearest of that site and its H. r²SCAN and LAK are meta-GGAs, and HSE06 is a screened hybrid. A shift is a core electron's binding energy, as XPS sees it, less its element's mean in the perfect cell. An initial-state shift has no hole, and is that of the depth of r²SCAN's 1s level, for the metals too. A shift with the hole comes from the cost in total energy of taking an electron from one atom's O 1s, In 3d, Ga 2p or Zn 2p shell and out of the cell, while the valence electrons relax, without spin, and the atoms and the other core electrons are held. That cost less the 1s level's depth is set against its mean over eight O, or two atoms of that metal, drawn at random from the perfect cell, and the difference is added to the initial-state shift. A defect's cell is aligned with the perfect one on the levels of the half of the atoms that lie furthest from the defect. The atoms described are any hydroxyl's O, the nearest metal to any H on metal and, where electrons are trapped, the nearby metal or pair of metals whose spheres gain most s electrons in r²SCAN. Beside an H, those must also match the metals that hold the electrons in our DFT code. If that leaves no O or no metal, the most changed one is added, which is that within 4 Å whose 1s level the defect moves most, up or down. In, Ga and Zn count as bonded to O within 2.65, 2.35 and 2.5 Å, and to H within 2.45, 2.2 and 2.25, and H to O within 1.3.", "film's_making": "The film is modelled by 8 cubic, periodic and stoichiometric cells of 180 atoms, with no surface and no hydrogen of their own. A learned potential cooled each from a melt, at 10 K/ps from 1,900 to 700 K, at no pressure. r²SCAN relaxed the cells to zero pressure, though a cube keeps a shear stress of about 1 GPa, and aged them: it put a vacancy (neutral, and +2) or a proton at each O, or a hydride beside each metal atom, relaxed, undid that and relaxed again, and kept any form that was over 0.04 eV lower with no O–O or metal–metal bond. A wider search can still find lower ones. A sputtered or ALD film isn't made so, and its structure may differ.", "known_errors": "An initial-state shift can have the wrong sign beside a defect: in our first 450 or so defects, r²SCAN's hole added 0.4 to 1.0 eV at a hydroxyl, and took 0.3 to 1.0 eV from a metal with trapped electrons, 0.2 ± 0.1 from a hydride's metal and 0.1 ± 0.2 from an O beside a vacancy. Beside a charged defect that was alone, with no free carriers, the shifts would be roughly 0.2 eV higher for each positive charge and lower for each negative one, which can be 100% of them, and that isn't added. The few drawn atoms leave the zero of the shifts with a hole unsure by about 0.04 eV, or 8% of a shift of 0.5 eV. In five defects' cells, a cutoff of 600 eV or four k-points moved r²SCAN's shifts by at most 0.01 eV, or 2% of their mean size. Between gases, such shifts were within about 5% of those of PySCF with all electrons, though each metal had only two or three gases. No larger cell was tried, and no second code has repeated a film.", "lab_check": "Against hydroxyls' measured O 1s shifts in eight crystalline hydroxides and oxyhydroxides, r²SCAN's were 14% (0.16 eV) off on average, mostly too small, which passes our bar of 25%. LAK's and HSE06's were 12% off. In amorphous InGaZnO₄, ZnGa₂O₄ and ZnAl₂O₄, seven separations of O 1s from a metal's line, less the same in that metal's own oxide, were 92% (0.23 eV) off in r²SCAN, which misses that bar, though the sources themselves scatter by 0.1 to 0.3 eV. The shifts of metal–metal bonds in GaSe and InSe had the right sign and were 33% too small, but are too few for a test. No shift at a vacancy or a hydride was checked.", "series": "XPS shifts: oxygen vacancies in amorphous In–Ga oxide (In:Ga = 1:2)", "cell": {"name": "cell 1, site 140", "atoms_with_no_defect": "In24 Ga48 O108", "side_Å": 13.02, "film's_density_g/cm³": 5.82}, "charge": "+2", "metals_about_the_vacant_site_in_the_perfect_film": "InGa2", "atoms_within_4_Å_of_the_defect_or_described_below,_by_their_numbers_in_this_cell,_xyz_in_Å": "the vacant site: 0.00 0.00 0.00; O 130: 1.04 -0.73 -0.78; In 22: 0.23 1.11 -1.53; Ga 24: -0.21 -2.02 -0.13; O 96: -1.77 1.03 -0.30; O 168: 0.17 0.11 2.11; Ga 69: -1.49 0.37 1.50; O 160: -1.86 -1.39 0.73; O 178: 0.72 -2.37 1.41; O 115: -1.67 -1.63 -2.10; O 125: 1.37 2.68 -0.94; In 8: -3.10 -0.61 -0.95; O 177: -1.27 1.03 -2.97; O 121: -0.31 2.65 2.14; In 5: 3.25 -0.94 -0.67; Ga 39: 0.85 1.50 3.09; Ga 37: 0.62 -1.51 3.15; O 111: 0.83 -1.18 -3.42; Ga 50: -0.99 -0.68 -3.57; Ga 44: -2.69 2.43 -1.20; O 133: 3.75 0.72 0.63; O 88: -0.59 -3.76 -0.70; In 0: 0.52 3.82 0.60; O 134: -2.79 1.18 2.45", "about_this_form": ["A wider search in r²SCAN has since found a lower form at this site and charge.", "The film doesn't go back once this defect is undone, so its changes include a lasting rearrangement."], "atoms": [{"line": "O 1s of atom 96", "is": "the most changed O within 4 Å", "neighbours_(and_how_many_O_each_metal_has)": "Ga at 1.91 Å (5 O), Ga at 1.93 Å (4 O), In at 2.21 Å (6 O), In at 2.35 Å (5 O)", "from_the_defect_Å": 2.06, "in_the_perfect_film": "Ga at 1.86 Å (6 O), Ga at 1.96 Å (6 O), In at 2.10 Å (6 O), Ga at 2.16 Å (5 O)", "moved_from_there_Å": 0.78, "initial-state_shift_in_r²SCAN_eV": 0.94, "of_which_the_change_from_the_perfect_film_eV": 1.02, "shift_with_the_hole_eV": {"r²SCAN": 0.85, "LAK": 0.86, "HSE06": 0.87}}, {"line": "Ga 2p of atom 69", "is": "the most changed metal within 4 Å", "neighbours": "O at 1.79, 1.80, 1.93 and 1.96 Å; nearest metal Ga at 3.05 Å", "from_the_defect_Å": 2.15, "in_the_perfect_film": "O at 1.86, 1.91, 1.96, 1.96, 2.15 and 2.20 Å; nearest metal Ga at 2.87 Å", "moved_from_there_Å": 0.31, "initial-state_shift_in_r²SCAN_eV": 0.33, "of_which_the_change_from_the_perfect_film_eV": 0.71, "shift_with_the_hole_eV": {"r²SCAN": 0.31, "LAK": 0.33, "HSE06": 0.32}}], "other_atoms_within_4_Å": {"columns": "the atom (and its neighbours), its distance from the defect in Å, its initial-state shift in r²SCAN, and the change in that from the perfect film, in eV", "rows": ["O 130 (In2Ga, was In2Ga2) 1.49 0.27 0.13", "In 22 (5 O) 1.91 0.35 0.41", "Ga 24 (4 O, was 5 O) 2.03 0.14 0.38", "O 168 (Ga3) 2.12 -0.13 0.65", "O 160 (In2Ga2) 2.43 0.71 0.75", "O 178 (InGa2) 2.85 -0.56 0.22", "O 115 (In2Ga) 3.14 0.25 0.24", "O 125 (In2Ga) 3.16 -0.12 0.25", "In 8 (6 O) 3.30 0.55 0.50", "O 177 (InGa, was InGa2) 3.39 -0.26 -0.45", "O 121 (In2Ga, was In2Ga2) 3.42 -0.18 -0.31", "In 5 (5 O) 3.44 0.72 0.46", "Ga 39 (5 O) 3.54 -0.29 0.02", "Ga 37 (6 O, was 5 O) 3.55 0.00 0.66", "O 111 (Ga3, was InGa3) 3.71 0.48 0.30", "Ga 50 (4 O) 3.76 -0.07 -0.20", "Ga 44 (5 O, was 6 O) 3.82 0.58 0.52", "O 133 (InGa2) 3.87 0.47 0.05", "O 88 (In2Ga) 3.87 -0.09 0.25", "In 0 (5 O) 3.90 -0.07 0.04", "O 134 (InGa2) 3.90 0.27 0.82"]}, "initial-state_shifts_in_r²SCAN_of_the_cell's_107_O": {"mean_change_from_the_perfect_film_of_the_13_within_4_Å_eV": 0.3, "greatest_eV": {"here": 1.16, "at_the_same_sites_in_the_perfect_film": 0.63}, "number_over_+0.8_eV": {"here": 2, "at_the_same_sites_in_the_perfect_film": 0}}, "rough_addition_to_the_shifts_beside_the_defect_if_it_were_alone,_with_no_background_or_free_carriers,_as_a_point_charge_in_the_film's_calculated_static_permittivity_eV": 0.4, "mean_seconds_for_one_hole_on_16_vCPUs,_with_the_last_two_starting_from_r²SCAN's_orbitals": {"the start in PBEsol": 300, "r²SCAN": 485, "LAK": 596, "HSE06": 2696}, "run_times": ["r²SCAN ground state, with core levels and field gradients, in VASP, 2 runs (179 to 180 atoms): 533 to 556 s each on 16 vCPUs (AMD EPYC).", "single points with a core hole in r²SCAN, then LAK, then HSE06, in VASP, 2 runs (179 atoms): 3,815 to 4,343 s each on 16 vCPUs (AMD EPYC).", "LAK ground state, with core levels and field gradients, in VASP (179 atoms): 902 s on 16 vCPUs (Intel Xeon).", "HSE06 ground state, with core levels and field gradients, in VASP (179 atoms): 3,558 s on 16 vCPUs (AMD EPYC)."]}